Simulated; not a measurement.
{"formula": "LiEu3O4", "space_group": "Pnma", "property": "optical response and colour of a metal", "method": {"name": "r²SCAN", "program": "dft", "known_error": "In our tests on 21 metals, its reflectance near 633 nm missed the measured one by 4 percentage points in the median, but by 19 to 28 in copper, TiN and AuAl₂, and in an earlier test by 38 in VN."}, "notes": ["The spectrum is that of independent particles, without local fields or spin–orbit coupling. The free electrons' damping isn't calculated, but taken as 0.1 eV. The transitions between bands are smeared by 0.1 eV, and their lifetimes, which would smooth peaks and dips, are left out.", "A reflectance is a flat surface's at normal incidence, and the colour is that of its mirror reflection in daylight. They and ε are means over polarisations. The film is free-standing and has that mean ε, and the sunlight is AM1.5G. The sphere is far smaller than the wavelength, and a value for a range is a mean over photon energy.", "These are the figures of the magnetic order that is given, and can change much with that order. The plasma energy and colour can be far off if the moments are false. r²SCAN misplaces the f levels of Eu, so the transitions from or to them are unreliable.", "The lowest plasmon is taken as the first energy at which ε₁ rises through zero with an ε₂ under 2, or under 5 if that zero is sharp. The strongest peak of energy loss can lie far higher. Over 8 eV ε₁ often grazes zero, so the plasmon can be many eV wide, and another zero could have counted. Its energy hasn't been tested against measurement.", "The remaining notes are on the crystal's structure and ground state.", "r²SCAN can make the volume of a compound of divalent Eu 5% too small.", "r²SCAN can choose the wrong magnetic order in a metal."], "caution": "The crystal's structure or ground state is in some doubt; see the notes after the results.", "structure": {"cell": {"a": 11.367, "b": 3.447, "c": 11.62}, "sites": [["Li", "4c", 0.1531, 0.25, 0.0959], ["Eu", "4c", 0.1313, 0.25, 0.574], ["Eu", "4c", 0.3591, 0.25, 0.7969], ["Eu", "4c", 0.3991, 0.25, 0.3899], ["O", "4c", 0.022, 0.25, 0.3844], ["O", "4c", 0.2394, 0.25, 0.9614], ["O", "4c", 0.2693, 0.25, 0.2181], ["O", "4c", 0.4449, 0.25, 0.6059]], "relaxed_in": "r²SCAN", "starting_structure": "a measured one from the Crystallography Open Database"}, "values": {"unscreened_plasma_energy_of_free_electrons_eV": 0.47, "least_unscreened_plasma_energy_over_polarisations_eV": 0.33, "polarisation_of_plasmon_and_onset": "along b", "lowest_plasmon_eV": 13.22, "interband_onset_eV": null, "reflectance_percent": {"450 nm": 13, "550 nm": 11, "633 nm": 15, "650 nm": 15}, "permittivity_at_633_nm": {"ε1": 3.9, "ε2": 2.4}, "interband_ε2": {"0.5 eV": 4.8, "0.75 eV": 2.4, "1 eV": 1.3, "1.25 eV": 1.5, "1.5 eV": 1.8, "2 eV": 2.3, "3 eV": 1.3, "5 eV": 1.9}, "colour_CIELAB": {"L*": 42, "a*": 6, "b*": -1, "C*": 6}, "sunlight_absorbed_by_an_opaque_piece_percent": 86, "daylight_through_a_10_nm_film_percent": 83, "width_of_hyperbolic_range_eV": 0.0, "absorption_of_a_small_sphere_in_water_um2_per_um3": {"400 to 700 nm": 6.9, "700 to 1350 nm": 3.7}, "mean_interband_ε2_from_800_to_2500_nm": 2.0}, "ground_state": {"method": "r²SCAN", "program": "dft", "energy_above_hull_meV_per_atom": 0, "magnetic_order": "ferromagnetic"}, "notes_on_the_results": {"notes": ["The free electrons' plasma energy is 0.47 eV (0.4 along a, 0.6 along b and 0.3 along c). The plasmon is given for light polarised along b, where the crystal conducts best. That polarisation's ε₁ first rises through zero at 0.46 eV, but with an ε₂ of 6.6 that is too damped to count as a plasmon. The lowest zero that is sharp, or has little loss, is the plasmon at 13.22 eV.", "Up to 8 eV, the mean ε₂ of the transitions between bands has a local peak of 2.4 at 1.9 eV. For light polarised along b, the ε₂ of the transitions between bands is already over 1 at 0.3 eV, the lowest energy that is looked at, so no onset is given. A clear window, in which it stays under 1 just above the plasmon, is looked for only where the plasmon lies under 5 eV.", "At 633 nm, depending on the polarisation, it reflects 14% along a, 14% along b and 16% along c, a contrast of 2 points.", "Between 0.5 and 5 eV, a small sphere of it in water absorbs with its most prominent peak at 0.52 eV, where its cross-section for each volume is 7.4 μm² per μm³ and ε is −1.3 + 4.8i for the polarisation that absorbs most. By 5 eV that cross-section has risen further, to 13. The sphere's plasmon needs ε₁ near −3.5 and a small ε₂.", "From 0.45 eV to 0.59 eV, ε₁ is negative for one polarisation and positive for another. But to count as hyperbolic it has to be larger in size than ε₂ in both, and no such range is 0.05 eV wide. Within that stretch it comes nearest at 0.52 eV, where ε is −1.3 + 4.8i along a, 0.78 + 5.3i along b and 0.87 + 3.4i along c.", "The remaining notes are on the crystal's structure and ground state.", "Its Eu has a moment of about 6 μB, which marks it as trivalent, or nearly so. The real trivalent ion has no moment in its ground state, since its orbital moment, which is left out here, cancels its spin. r²SCAN also puts its one empty majority-spin 4f level at or just above the Fermi level, which closes any real gap or makes it far too narrow.", "r²SCAN puts europium's filled 4f states too high, which often closes a gap, and then makes its magnetic order unreliable. In that functional the crystal's electrons nearly fill whole bands, so the real one may well be a semiconductor."]}, "run_times": {"this_property": ["r²SCAN single point with independent-particle optics (32 atoms, 180 k-points, 90-point k-mesh for the optics, 484 bands, k·p interpolation between the k-points, spin-polarised): 4.0 min on 16 vCPUs (AMD EPYC)."]}}